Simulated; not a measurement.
{"formula": "LaTi11O20", "space_group": "P-1", "property": "relaxed structure and formation energy", "method": {"name": "r²SCAN+U (U = 1.4 eV on Ti)", "program": "dft", "known_error": "On oxides and halides with a U in our tests, it missed measured formation enthalpies by 0.03 eV per atom and volumes by 1% on average. Its competing phases and elements may have used any of our builds. Put on one zero, their energies agreed within 0.13 meV per atom in nine of ten, but about one magnetic run in fifty ended in another state."}, "notes": ["A learned potential took the relaxation's first steps, and DFT finished it. No distortion of lower symmetry was looked for, except any that an order of spins or orbitals brings, so the crystal may be unstable against one.", "The hull is built from a list of measured and predicted phases of these elements, in the same method. Most of those were relaxed by a learned potential and then loosely by DFT, which in a few left the potential's cell as it was.", "The energies of the metals with a U, and of O₂, F₂ and Cl₂, each have a shift that is fitted to measured formation enthalpies.", "A label such as Ti1 counts that element's sites, in the structure's order.", "The formation energy is relative to double hcp La, Ti's fitted energy and O₂'s fitted energy.", "Our list of phases has no other structure of this formula, so none was compared.", "In our tests on six oxides and oxyhalides of Ti or V with one d electron, the gap in r²SCAN with a U was 0.1 to 0.7 eV too narrow in three, but about 0.8 too wide in the three whose measured gaps are only 0.1 to 0.2 eV.", "r²SCAN+U can choose the wrong magnetic order, or give one to a crystal that really has none.", "A U can give moments to a compound with one d electron that really has none, as it does the metal SrVO₃, and VO₂, whose ions really pair."], "caution": "Some of these results are doubtful; see the notes after them.", "values": {"formation_energy_eV_per_atom": -3.278, "energy_above_hull_meV_per_atom": 15, "band_gap_eV": 0.7, "density_g_per_cm3": 4.6, "volume_Å3_per_atom": 11.13, "magnetic_order": "antiferromagnetic", "kind_of_order_is_decided_in_this_method": true, "net_moment_μB_per_formula_unit": 0.0, "dimensions_of_bonding": 3, "is_polar": false, "nearest_neighbours_Å": {"Ti–O": 1.85, "La–O": 2.39}, "neighbours": {"La": "8 O at 2.39 to 2.98 Å [3 more O at 3.40 to 3.49 Å]", "Ti1, Ti2, Ti3, Ti4, Ti5, Ti6 and Ti8": "6 O at 1.87 to 2.15 Å [TiO₆ octahedron, uneven bonds, angles 78 to 107°]", "Ti7, Ti9, Ti10 and Ti11": "6 O at 1.85 to 2.12 Å [TiO₆ octahedron, uneven bonds, angles 77 to 99°]", "O1, O11, O13, O14, O15 and O17": "3 Ti at 1.85 to 2.10 Å", "O2, O6, O12 and O20": "3 Ti at 1.97 to 2.12 Å and 1 La at 2.39 to 2.61 Å", "O3, O5, O9 and O16": "4 Ti at 1.96 to 2.13 Å", "O4": "4 Ti at 2.07 to 2.15 Å and 1 La at 2.88 Å", "O7, O8 and O10": "3 Ti at 1.94 to 2.12 Å and 1 La at 2.78 to 2.98 Å", "O18": "3 Ti (1 at 1.89 and 2 at 1.98 Å)", "O19": "4 Ti at 2.03 to 2.13 Å"}, "shortest_distances_of_other_pairs_Å": {"Ti–Ti": 2.75, "La–Ti": 3.42}, "lowest_mixture_of_other_formulas": [{"formula": "Ti3O5", "space_group": "Cmc2_1", "share_of_atoms": 0.75, "formation_energy_eV_per_atom": -3.22, "structure_is_from": "our own calculations"}, {"formula": "LaTi2O5", "space_group": "Pba2", "share_of_atoms": 0.25, "formation_energy_eV_per_atom": -3.51, "structure_is_by_analogy": true}], "energy_above_that_mixture_meV_per_atom": 15}, "structure": {"cell": {"a": 7.12, "b": 7.764, "c": 13.318, "alpha": 89.6, "beta": 92.59, "gamma": 104.5}, "sites": [["La", "2i", 0.0493, 0.1732, 0.2281], ["Ti", "2i", 0.1343, 0.3597, 0.7137], ["Ti", "2i", 0.1727, 0.5682, 0.0723], ["Ti", "2i", 0.1912, 0.2896, 0.9215], ["Ti", "2i", 0.1859, 0.4298, 0.4842], ["Ti", "2i", 0.1885, 0.0671, 0.5691], ["Ti", "2i", 0.1909, 0.9258, 1.0005], ["Ti", "2i", 0.1925, 0.8036, 0.4119], ["Ti", "2i", 0.467, 0.5663, 0.2892], ["Ti", "2i", 0.4805, 0.7867, 0.6306], ["Ti", "2i", 0.486, 0.71, 0.871], ["Ti", "2i", 0.4947, 0.0785, 0.7933], ["O", "2i", -0.0088, 0.5971, 0.1719], ["O", "2i", -0.0049, 0.1053, 0.6752], ["O", "2i", -0.0005, 0.1693, 0.4807], ["O", "2i", -0.002, 0.6831, 0.9687], ["O", "2i", 0.0084, 0.5559, 0.4014], ["O", "2i", 0.0235, 0.0429, 0.9039], ["O", "2i", 0.316, 0.3624, 0.3716], ["O", "2i", 0.3235, 0.9488, 0.6685], ["O", "2i", 0.3222, 0.3309, 0.6027], ["O", "2i", 0.3253, 0.8827, 0.8702], ["O", "2i", 0.3268, 0.6849, 0.5198], ["O", "2i", 0.326, 0.4382, 0.1702], ["O", "2i", 0.3272, 0.5361, 0.9536], ["O", "2i", 0.3396, 0.823, 0.0984], ["O", "2i", 0.3377, 0.179, 0.0283], ["O", "2i", 0.3381, 0.2532, 0.7975], ["O", "2i", 0.3394, 0.0405, 0.4449], ["O", "2i", 0.3465, 0.7672, 0.3064], ["O", "2i", 0.3525, 0.6033, 0.7318], ["O", "2i", 0.3699, 0.1122, 0.2331]], "relaxed_in": "r²SCAN+U (U = 1.4 eV on Ti)", "before_relaxation": {"source": "a guess, made by putting other elements into another crystal's structure, and relaxing or resizing it with learned potentials", "space_group": "P-1", "cell": {"a": 7.109, "b": 7.64, "c": 13.131, "alpha": 90.05, "beta": 92.98, "gamma": 103.97}, "sites": [["La", "2i", 0.0496, 0.1843, 0.2338], ["Ti", "2i", 0.1471, 0.3637, 0.7158], ["Ti", "2i", 0.1593, 0.5689, 0.0692], ["Ti", "2i", 0.1753, 0.295, 0.9161], ["Ti", "2i", 0.1771, 0.4233, 0.4855], ["Ti", "2i", 0.1878, 0.0618, 0.5655], ["Ti", "2i", 0.1906, 0.9271, 0.9965], ["Ti", "2i", 0.195, 0.8011, 0.4204], ["Ti", "2i", 0.4718, 0.5718, 0.287], ["Ti", "2i", 0.4871, 0.785, 0.6337], ["Ti", "2i", 0.491, 0.7073, 0.8742], ["Ti", "2i", 0.4994, 0.0801, 0.7909], ["O", "2i", 0.0001, 0.5906, 0.1765], ["O", "2i", 0.0014, 0.1148, 0.6703], ["O", "2i", 0.0012, 0.1737, 0.4687], ["O", "2i", 0.0013, 0.6874, 0.9639], ["O", "2i", 0.0109, 0.5477, 0.3991], ["O", "2i", 0.0139, 0.0429, 0.9032], ["O", "2i", 0.3137, 0.3714, 0.3705], ["O", "2i", 0.3183, 0.95, 0.6687], ["O", "2i", 0.3216, 0.3302, 0.5957], ["O", "2i", 0.3223, 0.8846, 0.8741], ["O", "2i", 0.3247, 0.6694, 0.5207], ["O", "2i", 0.3261, 0.4413, 0.1671], ["O", "2i", 0.328, 0.533, 0.9519], ["O", "2i", 0.3309, 0.8221, 0.0962], ["O", "2i", 0.3319, 0.1752, 0.0234], ["O", "2i", 0.3372, 0.2578, 0.8], ["O", "2i", 0.3399, 0.0503, 0.4483], ["O", "2i", 0.3472, 0.7682, 0.3088], ["O", "2i", 0.348, 0.5996, 0.7323], ["O", "2i", 0.3673, 0.1174, 0.2332]]}}, "notes_on_the_results": {"notes": ["Through its 8 O, La shares a face with 1 Ti, edges with 6 Ti, and corners with 10 Ti. Through its 6 O, each Ti shares faces with 0 to 1 La and 0 to 1 Ti, edges with 0 to 1 La and 3 to 5 Ti, and corners with 0 to 2 La and 4 to 7 Ti (Ti–O–Ti 116 to 174°).", "The Ti₃O₅ in the mixture lies 24 meV per atom below a measured form, which is in space group C2/m (COD 2310725).", "The relaxed crystal is itself among the listed phases, one built by analogy with a form of SrTi₁₁O₂₀.", "Occupations of the d shells' natural orbitals, out of 1 for each spin, with U = 1.4 eV on Ti: Ti1, majority 0.74, 0.26, 0.22, 0.20, 0.14 and minority 0.24, 0.21, 0.15, 0.12, 0.10; Ti2, majority 0.88, 0.25, 0.20, 0.13, 0.12 and minority 0.23, 0.20, 0.12, 0.11, 0.09; Ti3, majority 0.85, 0.26, 0.21, 0.14, 0.11 and minority 0.24, 0.21, 0.11 × 2, 0.09; Ti4, majority 0.92, 0.24, 0.20, 0.13, 0.12 and minority 0.21, 0.20, 0.11, 0.10, 0.08. Other sites are left out.", "The electrons with a U may settle in several states, and this is the lowest that a search found in this cell.", "Whether the band gap is direct is left open, since the calculated cell is nearly 2 copies of a smaller one, whose bands it folds together."]}, "run_times": {"relaxation_and_ground_state": ["The learned potential PET-MAD, first guess at the structure, which DFT may not use (64 atoms): 13 s on 4 vCPUs (AMD EPYC).", "r²SCAN+U single point, 57 runs: from 30 s (64 atoms, 8 k-points, spin-polarised, light settings) to 5.5 min (128 atoms, 16 k-points, spin-polarised, light settings) on 16 vCPUs (AMD EPYC), summing to 2.8 h.", "r²SCAN+U search for the lowest filling of the orbitals, 2 runs (64 atoms, 4 k-points, spin-polarised, light settings): 61 s to 12 min each on 16 vCPUs (AMD EPYC).", "r²SCAN+U single point (64 atoms, 18 k-points, spin-polarised): 16 min on 32 vCPUs (AMD EPYC).", "r²SCAN+U single point, 8 runs (spin-polarised, light settings): from 4.2 min (64 atoms, 32 k-points) to 27 min (128 atoms, 16 k-points) on 16 vCPUs (AMD EPYC), summing to 99 min.", "r²SCAN+U relaxation, 7 runs (64 atoms): from 4.5 min (64 k-points, 9 steps) to 17 min (64 k-points, spin-polarised, 15 steps) on 16 vCPUs (AMD EPYC), summing to 67 min.", "r²SCAN+U single point with band energies, 2 runs (64 atoms, 64 k-points, spin-polarised): 6.3 min (bands at 106 k-points) and 6.7 min (bands at 89 k-points) on 16 vCPUs (AMD EPYC).", "Together these used 104 vCPU-hours."]}}